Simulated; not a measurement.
{"formula": "TaNb14In", "space_group": "P4/mmm", "property": "optical response and colour of a metal", "method": {"name": "r²SCAN", "program": "dft", "known_error": "In our tests on 21 metals, its reflectance near 633 nm missed the measured one by 4 percentage points in the median, but by 19 to 28 in copper, TiN and AuAl₂, and in an earlier test by 38 in VN."}, "notes": ["The spectrum is that of independent particles, without local fields or spin–orbit coupling. The free electrons' damping isn't calculated, but taken as 0.1 eV. The transitions between bands are smeared by 0.1 eV, and their lifetimes, which would smooth peaks and dips, are left out.", "A reflectance is a flat surface's at normal incidence, and the colour is that of its mirror reflection in daylight. They and ε are means over polarisations. The film is free-standing and has that mean ε, and the sunlight is AM1.5G. The sphere is far smaller than the wavelength, and a value for a range is a mean over photon energy.", "The lowest plasmon is taken as the first energy at which ε₁ rises through zero with an ε₂ under 2, or under 5 if that zero is sharp. The strongest peak of energy loss can lie far higher. Over 8 eV ε₁ often grazes zero, so the plasmon can be many eV wide, and another zero could have counted. Its energy hasn't been tested against measurement."], "structure": {"cell": {"a": 6.632, "c": 6.637}, "sites": [["Ta", "1a", 0, 0, 0], ["Nb", "1b", 0, 0, 0.5], ["Nb", "1d", 0.5, 0.5, 0.5], ["Nb", "2e", 0, 0.5, 0.5], ["Nb", "2f", 0, 0.5, 0], ["Nb", "8r", 0.2438, 0.2438, 0.2571], ["In", "1c", 0.5, 0.5, 0]], "relaxed_in": "r²SCAN", "starting_structure": "a calculated one from the Alexandria database"}, "values": {"unscreened_plasma_energy_of_free_electrons_eV": 5.34, "polarisation_of_plasmon_and_onset": "none, as they are those of the mean ε", "lowest_plasmon_eV": 20.58, "interband_onset_eV": null, "reflectance_percent": {"450 nm": 52, "550 nm": 59, "633 nm": 67, "650 nm": 68}, "permittivity_at_633_nm": {"ε1": -12, "ε2": 23}, "interband_ε2": {"0.5 eV": 110, "0.75 eV": 70, "1 eV": 61, "1.25 eV": 39, "1.5 eV": 33, "2 eV": 22, "3 eV": 18, "5 eV": 17}, "plasmonic_quality_−ε1/ε2_at_633_nm": 0.52, "colour_CIELAB": {"L*": 82, "a*": 5, "b*": 7, "C*": 9}, "sunlight_absorbed_by_an_opaque_piece_percent": 32, "daylight_through_a_10_nm_film_percent": 23, "width_of_hyperbolic_range_eV": 0.0, "absorption_of_a_small_sphere_in_water_um2_per_um3": {"400 to 700 nm": 14, "700 to 1350 nm": 3.2}, "mean_interband_ε2_from_800_to_2500_nm": 58}, "ground_state": {"method": "r²SCAN", "program": "dft", "energy_above_hull_meV_per_atom": 16, "magnetic_order": "none"}, "notes_on_the_results": {"notes": ["The mean ε₁ first rises through zero at 3.80 eV, but with an ε₂ of 15 that is too damped to count as a plasmon. The lowest zero that is sharp, or has little loss, is the plasmon at 20.58 eV.", "Up to 8 eV, the mean ε₂ of the transitions between bands has a local peak of 19 at 4.6 eV. It is already over 1 at 0.3 eV, the lowest energy that is looked at, so no onset is given. A clear window, in which it stays under 1 just above the plasmon, is looked for only where the plasmon lies under 5 eV.", "The absorption of a small sphere of it in water has no strong, clear peak between 0.5 and 5 eV, but rises to 30 μm² per μm³ by 5 eV. The sphere's plasmon needs ε₁ near −3.5 and a small ε₂.", "From 4.38 eV to 4.45 eV, ε₁ is negative for one polarisation and positive for another. But to count as hyperbolic it has to be larger in size than ε₂ in both, and no such range is 0.05 eV wide. Within that stretch it comes nearest at 4.42 eV, where ε is −0.40 + 19i across c and 0.49 + 19i along c."]}, "run_times": {"this_property": ["r²SCAN single point with independent-particle optics (16 atoms, 200 k-points, 100-point k-mesh for the optics, 270 bands, k·p interpolation between the k-points): 2.2 min on 4 vCPUs (AMD EPYC)."]}}